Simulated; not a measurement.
{"formula": "BaAg2SnSeS3", "space_group": "P1", "property": "point defect", "of": {"defect": "Al on Sn's site"}, "method": {"name": "HSE06 supercell at one k-point, with the atoms held where r²SCAN+rVV10 left them after a search in PBEsol, and corrected for its size", "program": "VASP 6.6.1, with our DFT code for the band gap and the permittivities, and pydefect 0.10.1 for the correction"}, "notes": ["Charges from +1 to −1 were calculated, in a supercell of 48 atoms whose images lie 10.9 Å apart. There, at one mean-value k-point, away from Γ, VASP relaxed ten defect structures with PBEsol, and then, with r²SCAN+rVV10, the best at each charge that the defect held. A relaxation stops, often at its first step in the second functional, once it is predicted to gain under 4 meV more in the first or 8 meV in the second, and that gain is counted. One that runs out of steps may have up to 50 meV left. The size correction (after Kumagai and Oba) uses a static permittivity of 10.1 to 14.6 by axis.", "Only the nearest neighbours are listed, so longer bonds may be left out.", "A shallow level's depth isn't the hybrid's own, since the model takes its mass and permittivity from the study in r²SCAN.", "The remaining notes are on the crystal's structure and ground state.", "r²SCAN+rVV10 puts Cu's and Ag's filled d levels too high, so such a compound's gap is typically 0.6 to 1.1 eV too narrow, and can close."], "values": {"host_band_gap_eV": 1.21, "stable_charges": [0, -1], "transition_levels": [{"charges": "0/-1", "above_valence_band_eV": 0.04, "below_conduction_band_eV": 1.17, "kind": "shallow acceptor"}]}, "structure": {"cell": {"a": 6.4, "b": 6.44, "c": 6.487, "alpha": 115.2, "beta": 111.86, "gamma": 101.19}, "sites": [["Ag", "1a", 0, 0, 0], ["Ag", "1a", 0.3861, 0.356, 1.0005], ["Ba", "1a", 0.7019, 0.1931, 0.512], ["Sn", "1a", 0.1956, 0.6853, 0.4907], ["Se", "1a", 0.2312, 0.7214, 0.9069], ["S", "1a", 0.1741, 0.0612, 0.5101], ["S", "1a", 0.5612, 0.6531, 0.4849], ["S", "1a", 0.8306, 0.3162, 0.105]], "relaxed_in": "r²SCAN+rVV10", "starting_structure": "a calculated one from the Open Quantum Materials Database"}, "ground_state": {"method": "r²SCAN+rVV10", "program": "our DFT code", "energy_above_hull_meV_per_atom": 4, "magnetic_order": "none"}, "notes_on_the_results": {"notes": ["VASP then ran HSE06 on two of the defect's structures and on the perfect cell, with the atoms held. Those are the states that were stable in r²SCAN or might become so, and the hybrid hasn't tested any other charge. The valence-band top is the perfect cell's highest level, moved by r²SCAN's step from its k-point to the true top, and the gap of 1.2 eV is HSE06's by our DFT code. These values leave out spin–orbit coupling, which hardly changes the ground state's gap.", "As the Fermi level rises through the gap, the defect's charge goes from 0 to −1. (0/−1) is shallow: no deeper state of its hole was found, and a hydrogen-like model with a calculated band mass of 0.44 free-electron masses binds it by roughly 0.042 eV. No positive state was found to be stable in the gap.", "Counting from the valence-band top, the study from r²SCAN+rVV10's energies, in the same gap, has (0/−1) shallow, about 0.042 eV from the valence-band top by a hydrogen-like model.", "At a charge of −1, it has 3 S at 2.26 Å and 1 Se at 2.41 Å, where Sn had 3 S at 2.40 Å and 1 Se at 2.53 Å."], "on_the_method": {"known_error": "Only two deep acceptors' levels were checked, which were 0.06 and 0.13 eV deeper than measured."}}, "run_times": {"this_property": ["Our DFT code, r²SCAN single point (8 atoms, 4×4×4 k-mesh): 13 s on 4 vCPUs (AMD EPYC).", "Our DFT code, r²SCAN single point (8 atoms, 6×6×6 k-mesh): 13 s on 16 vCPUs (AMD EPYC).", "Our DFT code, r²SCAN single point with band energies (8 atoms, 5×5×5 k-mesh, bands at 373 k-points): 24 s on 16 vCPUs (AMD EPYC).", "Our DFT code, r²SCAN single point with band energies, 2 runs (8 atoms, 5×5×5 k-mesh): 21 s (bands at 15 k-points) and 25 s (bands at 30 k-points) on 4 vCPUs (AMD EPYC).", "Our DFT code, HSE06 single point with band energies (8 atoms, 100 k-points, bands at 2 k-points): 5.1 min on 16 vCPUs (AMD EPYC).", "Our DFT code, r²SCAN single point with band energies (8 atoms, 5×5×5 k-mesh, bands at 4 k-points): 26 s on 4 vCPUs (AMD EPYC).", "Our DFT code, r²SCAN DFPT Γ-point phonons, permittivity and Born charges with their ground state (8 atoms, 5×5×5 k-mesh, further k-points of its own for the field's response): 73 s on 16 vCPUs (AMD EPYC).", "pydefect, finite-size charge corrections, 11 runs: 2 to 3 s each on 4 vCPUs (AMD EPYC), summing to 26 s.", "Its runs, timed or not, include those on the perfect crystal, and the semilocal search for the defect's structures."]}}